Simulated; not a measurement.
{"formula": "Nb2RuIr5", "space_group": "Pbam", "property": "plasma frequency and Fermi velocity", "method": {"name": "r²SCAN", "program": "The DFT code and BoltzTraP2 26.3.1", "known_error": "In our tests on 28 metals, its plasma frequencies missed the measured ones by 13% in the median and were mostly too high, most of all in the magnets Fe and FeSn, at 1.7 and 2.6 times the measured."}, "notes": ["BoltzTraP2 interpolated the bands from 2652 irreducible k-points. The sums over the Fermi surface are at 300 K, without spin–orbit coupling. The plasma frequency is Drude's, unscreened. All electrons are taken to have one mean free path λ, which isn't calculated. Correlations that make electrons heavier are left out."], "values": {"plasma_frequency_eV": 4.91, "rms_fermi_velocity_1e5_m_per_s": 5.31, "resistivity_times_mean_free_path_1e-16_ohm_m2": 11.7, "lowest_plasma_frequency_eV": 4.75, "highest_plasma_frequency_eV": 5.06, "resistivity_times_mean_free_path_along_best_axis_1e-16_ohm_m2": 11.0, "resistivity_times_mean_free_path_along_worst_axis_1e-16_ohm_m2": 12.5}, "structure": {"cell": {"a": 5.511, "b": 11.025, "c": 3.886}, "sites": [["Nb", "4g", 0.2448, 0.123, 0], ["Ru", "2b", 0, 0, 0.5], ["Ir", "2d", 0, 0.5, 0.5], ["Ir", "4g", 0.2489, 0.3753, 0], ["Ir", "4h", 0.0028, 0.7501, 0.5]], "relaxed_in": "r²SCAN", "starting_structure": "a calculated one from the Alexandria database"}, "ground_state": {"method": "r²SCAN", "program": "dft", "energy_above_hull_meV_per_atom": 0, "magnetic_order": "none"}, "notes_on_the_results": {"notes": ["The plasma frequency is 5.06 eV along a, 4.91 along c and 4.75 along b, with a root mean square of 4.91. On their own k-mesh, these sums have 0.48 states per eV and atom at the Fermi level.", "The resistivity times λ is 11.0 × 10⁻¹⁶ Ω m² along a, 11.6 along c and 12.5 along b, with a harmonic mean of 11.7."]}, "run_times": {"this_property": ["r²SCAN single point with band energies, 13 runs (16 atoms, 180 k-points): from 14 s (bands at 64 k-points) to 66 s (bands at 320 k-points) on 16 vCPUs, summing to 7.7 min.", "BoltzTraP2, band interpolation and Boltzmann transport, 5 runs (16 atoms): from 6 s (14 bands, 64 irreducible k-points) to 51 s (16 bands, 2,652 irreducible k-points) on 4 vCPUs (Intel Xeon), summing to 87 s.", "Together these used 2.1 vCPU-hours."]}}